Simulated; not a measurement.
{"formula": "LaAgTiO4", "space_group": "P4/nmm", "property": "Bader charges", "method": {"name": "r²SCAN, with Bader's analysis of the density", "program": "our DFT code", "known_error": "In our tests on over 100 crystals, our DFT code's and VASP's mean charges of an element differed by 0.01 e in the median, and by about 0.3 e at most, in perchlorates, where our DFT code's match a calculation with all the electrons."}, "notes": ["Sites are numbered by element in the order of the structure's list, and are given only where an element's atoms differ by 0.05 e or more.", "A Bader charge is not an oxidation state: in a salt it's usually smaller, and in an alloy it also counts how the atoms share the space.", "Our own script averages the atoms' charges, and gives any maximum of the density on a bond between two like atoms of a non-metal or metalloid to those atoms.", "The remaining notes are on the crystal's structure and ground state.", "r²SCAN puts Cu's and Ag's filled d levels too high, so such a compound's gap is typically 0.8 to 1.5 eV too narrow, and can close."], "values": {"mean_charges_e": {"Ag": 0.67, "La": 2.12, "Ti": 2.28, "O": -1.27}, "charges_of_unlike_sites_e": {"O1": -1.4, "O2": -1.12, "O3": -1.28}, "mean_basin_volumes_Å3": {"Ag": 18.6, "La": 17.3, "Ti": 7.1, "O": 12.6}}, "structure": {"origin_choice": 2, "cell": {"a": 3.717, "c": 13.533}, "sites": [["Ag", "2c", 0.25, 0.25, 0.0758], ["La", "2c", 0.25, 0.25, 0.3923], ["Ti", "2c", 0.25, 0.25, 0.7738], ["O", "2c", 0.25, 0.25, 0.5692], ["O", "2c", 0.25, 0.25, 0.9045], ["O", "4f", 0.75, 0.25, 0.265]], "relaxed_in": "r²SCAN", "starting_structure": "a measured one from the Crystallography Open Database"}, "ground_state": {"method": "r²SCAN", "program": "our DFT code", "energy_above_hull_meV_per_atom": 83, "magnetic_order": "none"}, "run_times": {"this_property": ["Our DFT code, r²SCAN single point with Bader charges (14 atoms, 196 k-points): 17 s on 4 vCPUs (Intel Xeon)."]}}